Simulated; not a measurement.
{"formula": "NaNi2CoO6", "space_group": "C2/m", "property": "orbital make-up of the electronic states", "method": {"name": "r²SCAN+U (U = 2.4 eV on Ni and 2.3 eV on Co), with Löwdin's projections of the states", "program": "our DFT code", "known_error": "In our tests on eleven compounds of Cr to Ni, VASP's U, which acts on other orbitals than our DFT code's, gave the d states 1 to 9 points more of the valence edge, in one made the lowest empty state another band's, and moved the d states' centre up by up to 0.4 eV and the anion's p down by up to 0.6 in the five where those were compared, while another choice of orbitals often changes a share by 10 to 60% of itself."}, "notes": ["Our DFT code projects the states on free atoms' orbitals, made orthogonal by Löwdin's method, and our own script averages over energy, so counts and shares are approximate.", "A shell's centre is the mean energy of the middle 80% of its filled states, over all its element's atoms, and its marks are the means around their 10% and 90% points. Its count includes its share of the bonds, so a formally empty shell has one too.", "What a shell has below the lowest energy that is counted, as in the 2s bands of N, O and F, is left out, so its count can be short.", "Energies are from the valence-band top, and states are counted down to −12 eV. A shell may have gaps between its marks, so its centre is a mean and needn't be a level. Weight in a distant band can pull a mark far out, and the centre too.", "The U lowers the filled states of the shell that it acts on and raises the empty ones, so these figures depend on its size.", "The shares of the highest filled and the lowest empty state are means over any states that are degenerate with them. Those within 0.3 eV can differ, since a flatter band nearby can outweigh that state.", "The rest of the states lies in shells that aren't named, such as most elements' outer s, or in no orbital, as between the atoms. Most metals' empty p shells aren't projected on, so their neighbours' counts and shares take in part of that weight.", "The remaining notes are on the crystal's structure and ground state.", "In a compound of low-spin Fe, Co or Ni without moments, the gap in r²SCAN+U can be too wide as well as too narrow."], "values": {"filled_shells": {"Ni 3d": {"electrons_per_atom": 8.0, "centre_eV": -3.6, "lower_mark_eV": -5.8, "upper_mark_eV": -1.4}, "Co 3d": {"electrons_per_atom": 7.1, "centre_eV": -1.65, "lower_mark_eV": -4.8, "upper_mark_eV": -0.2}, "O 2p": {"electrons_per_atom": 4.9, "centre_eV": -2.98, "lower_mark_eV": -5.7, "upper_mark_eV": -0.6}}, "shares_within_0.3_eV_of_the_valence_band_top_percent": {"Co 3d": 50, "O 2p": 41, "Ni 3d": 7, "the rest": 2}, "shares_within_0.3_eV_of_the_conduction_band_bottom_percent": {"Ni 3d": 49, "O 2p": 44, "Co 3d": 2, "the rest": 5}, "shares_of_the_highest_filled_state_percent": {"O 2p": 54, "Co 3d": 42, "Ni 3d": 3, "the rest": 1}, "shares_of_the_lowest_empty_state_percent": {"Ni 3d": 49, "O 2p": 40, "Co 3d": 4, "the rest": 7}}, "structure": {"cell": {"a": 4.811, "b": 8.325, "c": 5.833, "beta": 106.15}, "sites": [["Na", "2a", 0, 0, 0], ["Ni", "4h", 0, 0.1673, 0.5], ["Co", "2d", 0, 0.5, 0.5], ["O", "4i", 0.2182, 0, 0.6726], ["O", "8j", 0.2282, 0.3321, 0.6729]], "relaxed_in": "r²SCAN+U (U = 2.4 eV on Ni and 2.3 eV on Co)", "starting_structure": "a calculated one, made by putting other elements into a structure from the Materials Project or the Crystallography Open Database and relaxing it with the learned potential PET-OMat"}, "ground_state": {"method": "r²SCAN+U", "program": "our DFT code", "energy_above_hull_meV_per_atom": 0, "magnetic_order": "none"}, "run_times": {"this_property": ["Our DFT code, r²SCAN+U single point with density of states (10 atoms, 180 k-points, 1,960-point k-mesh for the density of states): 13 s on 16 vCPUs (AMD EPYC)."]}}